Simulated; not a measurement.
{"formula": "Sn4OSe3", "space_group": "Pmn2_1", "property": "spin–orbit splittings at the band edges", "method": {"name": "r²SCAN with spin–orbit coupling", "program": "dft", "known_error": "In our tests on 11 semiconductors with no atom heavier than tellurium, r²SCAN's split-off energies were typically 5% under the measured ones (in Carrier and Wei, arXiv:cond-mat/0403409), while its gaps are usually too narrow, and its spin splittings have had only one test against measurement (Sakano et al., arXiv:1205.3005)."}, "notes": ["The bands, and so the gap, were made self-consistent with spin–orbit coupling, with no atom moved.", "Coordinates of k are in the reciprocal axes of the conventional cell."], "caution": "The crystal's structure or ground state is in some doubt; see the notes after the results.", "structure": {"cell": {"a": 10.146, "b": 7.063, "c": 6.082}, "sites": [["Sn", "2a", 0, 0.1017, 0], ["Sn", "2a", 0, 0.7349, 0.4589], ["Sn", "4b", 0.1815, 0.7116, 0.9582], ["O", "2a", 0, 0.6506, 0.7902], ["Se", "2a", 0, 0.105, 0.5574], ["Se", "4b", 0.2151, 0.3353, 0.0432]], "relaxed_in": "r²SCAN+rVV10", "starting_structure": "a calculated one from the Alexandria database"}, "values": {"r²SCAN_gap_without_the_coupling_eV": 0.65, "r²SCAN_gap_with_the_coupling_eV": 0.62, "valence_top_at": "zone-boundary point k = (0.5, 0, 0.5)", "conduction_bottom_at": "near k = (0.08, 0.5, 0.04)", "valence_spin_splitting_meV": 0, "valence_spin_splitting_coefficient_α_eV_Å": "under 0.05", "conduction_spin_splitting_meV": 16, "conduction_spin_splitting_coefficient_α_eV_Å": 0.16}, "ground_state": {"method": "r²SCAN+rVV10", "program": "dft", "energy_above_hull_meV_per_atom": 124, "magnetic_order": "none"}, "notes_on_the_results": {"notes": ["Without the coupling, neither edge is a threefold level that lies clear of the other bands, so no split-off energy is given.", "Spins at the valence edge: the band's two branches lie within 1 meV of each other. Near the zone-boundary point k = (0.5, 0, 0.5) they have no splitting that is linear in k, or one with a coefficient under 0.05 eV Å. The fit gives about 0.008, which is too small to be resolved here.", "Spins at the conduction edge: the band's two branches lie 16 meV apart. The edge lies 0.067 Å⁻¹ from the zone-boundary point k = (0, 0.5, 0), where time reversal makes them meet, and 2.8 meV lower than the band there. Near that point they part by 2αk, with a linear coefficient α of 0.16 eV Å along [1 0 0] and next to nothing across it. The spins keep mostly to one axis, along [0 1 0]. Their component along it makes up 100% of their squared length, with each direction of k weighted by its splitting squared. Rashba's pattern makes up 55% of the spins' squared length, with the same weights.", "The remaining notes are on the crystal's structure and ground state.", "At its size, the gap in r²SCAN+rVV10 is typically 20 to 40% too narrow, by our tests, and can be under half the real one."]}, "run_times": {"this_property": ["r²SCAN single point, 2 runs (16 atoms): 15 s (24 k-points) and 39 s (90 k-points) on 4 vCPUs.", "r²SCAN single point with band energies, 2 runs (16 atoms, 75 k-points): 16 s (bands at 28 k-points) and 32 s (bands at 88 k-points) on 16 vCPUs.", "r²SCAN+SOC single point with band energies (16 atoms, 36 k-points, with a search for the band edges over many further k-points): 1.7 min on 16 vCPUs (AMD EPYC).", "Together these used 44 vCPU-minutes."]}}